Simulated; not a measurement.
{"case": "Cu as an interstitial at the interface of InAs on GaSb(001)", "method": "The results below are calculated by density functional theory, and not measured. Each follows the name of its functional. The learned potential PET-MAD relaxed 81 starting structures. From its lowest, the roomiest holes, forms found in other regions and displacements of the best, r²SCAN in our DFT code (PAW, 500 eV, Gaussian smearing of 0.1 eV) relaxed 33 to 0.02 eV/Å on a shifted 3×3 k-mesh, and gave the listed sites' values on 7×7. The cell keeps the clean superlattice's size. HSE06, also in our DFT code, ran on the whole cell at r²SCAN's structures. Its value is its difference from r²SCAN on 2×2, added to r²SCAN's. Taking that on 2×2 with another shift instead moves the energies and shifts that are given by up to 0.03 eV. Band edges are the bulk crystal's in the same functional, placed in the cell by the potential at its atoms. A site has spin only where a moment is given. Nothing has spin–orbit coupling.", "check_against_measurements": "Eight partition energies, of B, P and As between Si or Ge and SiGe and of Be and Zn at junctions on GaAs and InP, were compared with values worked out from measured concentrations, after scaling to the measured alloy where that differed. r²SCAN had the preferred side right in all eight and missed them by 0.05 eV (root mean square), and HSE06 by 0.07 eV, against 0.12 eV for guessing no preference. Arsenic was tested only against Ge, and the values on Si are means over two ordered alloys, of which that with 25% Ge gave P no preference. No measurement tested the segregation energies to the interface itself, the shifts, the offsets, any interstitial, any other dopant or host, or any other sort of junction.", "numerical_checks": "In 13 cases at such junctions, r²SCAN single points in VASP came within 0.02 eV of our DFT code's for one segregation energy each and any shift, and a finer k-mesh moved those by up to 0.02 eV. A longer search found no lower site for that energy. In eight more, with Li, Na, Cu, Br, Tl, Pb, Sc and Cd, r²SCAN in VASP came within 0.03 eV.", "limits": "This is one ordered interface at 0 K, with one dopant atom in each cell. It has no steps, dislocations, vacancies, clusters or second phases, which can dominate a real sample, and nothing tests whether so much of the dopant would dissolve.", "interface": "Calculated figures here are r²SCAN's, unless another method is named. The cell is a coherent (001) superlattice of 32 Å of GaSb and 29 Å of InAs, in the zinc-blende structure, at r²SCAN's lattice constant of GaSb (a = 6.132 Å). The InAs is stretched by 0.4% in the plane. Both interfaces have In–Sb bonds. In r²SCAN the clean cell has no gap on a k-mesh through Γ, so a small shift of the bands can move charge between the layers. The atoms and the period were relaxed in r²SCAN from the ideal lattice's sites. No intermixed or stepped interface was tried, and there are no dislocations.", "definitions": "The segregation energy is that of the cell with Cu on the lowest site found at the interface, less that with it on the lowest found in one side's interior, both as an interstitial. It is negative where the dopant prefers the interface, which reaches from about 3.2 Å under the boundary to 3.2 Å over it. The boundary is the height at which GaSb, below, meets InAs. The energies in sites count from that lowest site at the interface. Every cell is neutral and has one dopant, so in an interior too the dopants form a sheet. Its carriers can pass to the other side, 1 to 2 nm away, so that reference isn't a bulk crystal's at a set Fermi level. The shift is the rise that the dopant gives to the bands of InAs against those of GaSb, from the electrostatic potential at each side's deep atoms, followed along its slope to the boundary. Only one of the cell's two interfaces is doped. An offset is the edge of InAs less that of GaSb. It wasn't tried in place of Sb, Ga, In or As, where it may lie lower.", "warnings": ["There is no value at a lower density, so how far the results are from a lone dopant's is untested."], "dopant_density_in_1e14_per_cm2": 1.33, "segregation_energy_eV": {"from the interior of GaSb": {"r2SCAN": -0.12, "HSE06": -0.14}, "from the interior of InAs": {"r2SCAN": 0.01, "HSE06": 0.0}}, "band_offset_shift_eV": {"r2SCAN": null, "HSE06": null}, "lowest_site_at_the_interface": {"relaxed_in": "r2SCAN", "place": "the interface", "sort": "as an interstitial", "height_over_the_boundary_A": 1.0, "neighbours": "2 As at 2.55 Å, 2 Sb at 2.88 Å and 5 In at 2.95 to 3.10 Å"}, "partition_energy_eV": {"inside InAs less inside GaSb": {"r2SCAN": -0.13, "HSE06": -0.14}}, "band_offsets_eV": {"r2SCAN": {"clean": {"valence": -0.4, "conduction": -0.77}}, "HSE06": {"clean": {"valence": -0.42, "conduction": -0.87}}}, "sites": [{"relaxed_in": "r2SCAN", "place": "the interior of GaSb", "sort": "as an interstitial", "height_over_the_boundary_A": -17.9, "neighbours": "4 Sb at 2.62 to 2.91 Å and 3 Ga at 2.79 to 2.91 Å", "counts_as_the_interface": false, "energy_eV": {"r2SCAN": 0.12, "HSE06": 0.14}}, {"relaxed_in": "r2SCAN", "place": "the interior of GaSb", "sort": "as an interstitial", "height_over_the_boundary_A": -17.5, "neighbours": "4 Sb at 2.62 to 2.92 Å and 3 Ga at 2.78 to 2.91 Å", "counts_as_the_interface": false, "energy_eV": {"r2SCAN": 0.12}}, {"relaxed_in": "r2SCAN", "place": "the interface", "sort": "as an interstitial", "height_over_the_boundary_A": -2.5, "neighbours": "4 Sb at 2.61 to 2.79 Å and 2 Ga at 2.78 to 2.79 Å", "counts_as_the_interface": true, "energy_eV": {"r2SCAN": 0.06}, "band_offset_shift_eV": {"r2SCAN": null}}, {"relaxed_in": "r2SCAN", "place": "the interface", "sort": "as an interstitial", "height_over_the_boundary_A": -1.8, "neighbours": "3 Sb at 2.59 to 2.62 Å, 2 Ga at 2.67 Å and 1 In at 2.88 Å", "counts_as_the_interface": true, "energy_eV": {"r2SCAN": 0.01}, "band_offset_shift_eV": {"r2SCAN": null}}, {"relaxed_in": "r2SCAN", "place": "the interface", "sort": "as an interstitial", "height_over_the_boundary_A": 1.0, "neighbours": "2 As at 2.55 Å, 2 Sb at 2.88 Å and 5 In at 2.95 to 3.10 Å", "counts_as_the_interface": true, "energy_eV": {"r2SCAN": 0.0, "HSE06": 0.0}, "band_offset_shift_eV": {"r2SCAN": null, "HSE06": null}}, {"relaxed_in": "r2SCAN", "place": "the interface", "sort": "as an interstitial", "height_over_the_boundary_A": 3.9, "neighbours": "4 As at 2.61 to 2.63 Å and 6 In at 3.09 to 3.13 Å", "counts_as_the_interface": true, "energy_eV": {"r2SCAN": 0.01, "HSE06": 0.01}, "band_offset_shift_eV": {"r2SCAN": null, "HSE06": null}}, {"relaxed_in": "r2SCAN", "place": "the interior of InAs", "sort": "as an interstitial", "height_over_the_boundary_A": 13.1, "neighbours": "4 As at 2.62 to 2.63 Å and 6 In at 3.09 to 3.11 Å", "counts_as_the_interface": false, "energy_eV": {"r2SCAN": -0.01, "HSE06": 0.0}}, {"relaxed_in": "r2SCAN", "place": "the interior of InAs", "sort": "as an interstitial", "height_over_the_boundary_A": 16.1, "neighbours": "4 As at 2.61 to 2.63 Å and 6 In at 3.09 to 3.12 Å", "counts_as_the_interface": false, "energy_eV": {"r2SCAN": -0.01}}], "change_in_an_electrons_potential_energy": {"about": "In r²SCAN, with the dopant on that lowest site: the median over the other atoms in slices of 4 Å, against the deep atoms of GaSb.", "height_over_the_boundary_A": [-30, -26, -22, -18, -14, -10, -6, -2, 2, 6, 10, 14, 18, 22, 26, 28], "eV": [0.06, 0.05, 0.03, 0.01, -0.02, -0.04, -0.09, -0.15, -0.21, -0.1, -0.03, 0.02, 0.06, 0.07, 0.07, 0.07]}, "why_null": ["For r²SCAN's shift, HSE06's shift and a shift in sites: the doped cell has a partly filled band or bent bands, so that the shift depends on where it's read."], "structures": {"about": "Cartesian positions in Å, both relaxed in r²SCAN. The doped one has the lowest site at the interface, and began from PET-MAD's relaxed structure. Atoms count from 1.", "cell": [[8.672, 0.0, 0.0], [0.0, 8.672, 0.0], [0.0, 0.0, 61.5355]], "boundary_z": 32.34, "clean": ["Sb -0.001 2.169 0.822", "Sb -0.002 6.504 0.822", "Sb 4.335 2.169 0.822", "Sb 4.335 6.505 0.823", "Ga -0.002 0.000 2.342", "Ga -0.001 4.337 2.342", "Ga 4.335 0.001 2.343", "Ga 4.334 4.337 2.342", "Sb 2.166 0.001 3.878", "Sb 2.167 4.337 3.879", "Sb 6.503 0.001 3.879", "Sb 6.503 4.337 3.878", "Ga 2.166 2.169 5.411", "Ga 2.167 6.505 5.411", "Ga 6.503 2.169 5.411", "Ga 6.502 6.505 5.411", "Sb -0.001 2.169 6.945", "Sb -0.001 6.505 6.944", "Sb 4.335 2.169 6.944", "Sb 4.335 6.505 6.945", "Ga -0.001 0.001 8.478", "Ga -0.001 4.337 8.478", "Ga 4.335 0.001 8.478", "Ga 4.335 4.337 8.478", "Sb 2.167 0.001 10.011", "Sb 2.167 4.337 10.012", "Sb 6.503 0.001 10.012", "Sb 6.503 4.337 10.011", "Ga 2.167 2.169 11.545", "Ga 2.167 6.505 11.545", "Ga 6.503 2.169 11.545", "Ga 6.503 6.505 11.545", "Sb -0.001 2.169 13.078", "Sb -0.001 6.505 13.078", "Sb 4.335 2.169 13.078", "Sb 4.335 6.505 13.078", "Ga -0.001 0.001 14.612", "Ga -0.001 4.337 14.612", "Ga 4.335 0.001 14.612", "Ga 4.335 4.337 14.612", "Sb 2.167 0.001 16.145", "Sb 2.167 4.337 16.145", "Sb 6.503 0.001 16.145", "Sb 6.503 4.336 16.145", "Ga 2.167 2.169 17.678", "Ga 2.167 6.505 17.678", "Ga 6.503 2.168 17.679", "Ga 6.503 6.504 17.678", "Sb 0.000 2.168 19.212", "Sb -0.001 6.504 19.212", "Sb 4.335 2.168 19.212", "Sb 4.335 6.504 19.212", "Ga 0.000 0.000 20.745", "Ga 0.000 4.336 20.745", "Ga 4.336 0.000 20.745", "Ga 4.336 4.336 20.745", "Sb 2.168 0.000 22.279", "Sb 2.168 4.336 22.279", "Sb 6.504 0.000 22.279", "Sb 6.504 4.336 22.279", "Ga 2.168 2.168 23.812", "Ga 2.168 6.504 23.812", "Ga 6.504 2.168 23.812", "Ga 6.504 6.504 23.812", "Sb 0.000 2.168 25.345", "Sb 0.000 6.504 25.345", "Sb 4.336 2.168 25.345", "Sb 4.336 6.504 25.345", "Ga 0.000 0.000 26.879", "Ga 0.000 4.336 26.879", "Ga 4.336 0.000 26.879", "Ga 4.336 4.336 26.879", "Sb 2.168 0.000 28.411", "Sb 2.168 4.336 28.412", "Sb 6.504 0.000 28.412", "Sb 6.504 4.336 28.412", "Ga 2.168 2.168 29.947", "Ga 2.168 6.504 29.948", "Ga 6.504 2.168 29.948", "Ga 6.504 6.504 29.948", "Sb 0.000 2.168 31.468", "Sb 0.000 6.504 31.467", "Sb 4.336 2.168 31.467", "Sb 4.336 6.504 31.468", "In 0.000 0.000 33.227", "In 0.000 4.336 33.226", "In 4.336 0.000 33.226", "In 4.335 4.336 33.227", "As 2.168 0.000 34.748", "As 2.167 4.336 34.749", "As 6.504 0.000 34.748", "As 6.504 4.336 34.748", "In 2.168 2.168 36.273", "In 2.168 6.504 36.273", "In 6.504 2.168 36.272", "In 6.503 6.504 36.273", "As -0.001 2.168 37.792", "As 0.000 6.504 37.792", "As 4.336 2.167 37.792", "As 4.336 6.504 37.792", "In 0.000 0.000 39.313", "In -0.001 4.336 39.313", "In 4.336 0.000 39.313", "In 4.336 4.335 39.313", "As 2.168 0.000 40.833", "As 2.168 4.335 40.833", "As 6.504 0.000 40.833", "As 6.503 4.336 40.833", "In 2.168 2.168 42.353", "In 2.168 6.503 42.353", "In 6.504 2.168 42.353", "In 6.504 6.504 42.353", "As 0.000 2.167 43.873", "As 0.000 6.503 43.873", "As 4.336 2.168 43.873", "As 4.336 6.504 43.873", "In 0.000 -0.001 45.393", "In 0.000 4.335 45.392", "In 4.336 0.000 45.393", "In 4.336 4.336 45.393", "As 2.168 0.000 46.912", "As 2.168 4.336 46.913", "As 6.504 0.000 46.913", "As 6.504 4.335 46.912", "In 2.168 2.168 48.432", "In 2.168 6.504 48.433", "In 6.504 2.168 48.433", "In 6.504 6.503 48.432", "As 0.000 2.167 49.952", "As -0.001 6.504 49.952", "As 4.336 2.168 49.952", "As 4.336 6.504 49.953", "In 0.000 -0.001 51.473", "In 0.000 4.336 51.472", "In 4.336 0.000 51.472", "In 4.335 4.336 51.473", "As 2.168 0.000 52.992", "As 2.167 4.336 52.993", "As 6.503 0.000 52.992", "As 6.504 4.336 52.992", "In 2.167 2.167 54.512", "In 2.168 6.504 54.512", "In 6.504 2.168 54.512", "In 6.503 6.504 54.512", "As -0.001 2.168 56.033", "As -0.001 6.504 56.033", "As 4.335 2.168 56.033", "As 4.335 6.504 56.033", "In -0.001 -0.001 57.552", "In -0.001 4.336 57.552", "In 4.335 0.000 57.552", "In 4.334 4.336 57.552", "As 2.167 0.000 59.077", "As 2.167 4.336 59.078", "As 6.503 0.000 59.077", "As 6.503 4.336 59.076", "In 2.167 2.168 60.599", "In 2.167 6.504 60.599", "In 6.503 2.168 60.599", "In 6.502 6.503 60.598"], "doped": ["Sb 0.012 2.169 0.841", "Sb 0.012 6.505 0.841", "Sb 4.348 2.169 0.841", "Sb 4.348 6.505 0.841", "Ga 0.012 0.001 2.358", "Ga 0.012 4.337 2.358", "Ga 4.348 0.001 2.358", "Ga 4.348 4.337 2.358", "Sb 2.180 0.001 3.891", "Sb 2.180 4.337 3.891", "Sb 6.516 0.001 3.891", "Sb 6.516 4.337 3.891", "Ga 2.180 2.169 5.421", "Ga 2.180 6.505 5.421", "Ga 6.516 2.169 5.421", "Ga 6.516 6.505 5.421", "Sb 0.012 2.169 6.952", "Sb 0.012 6.505 6.952", "Sb 4.348 2.169 6.952", "Sb 4.348 6.505 6.952", "Ga 0.012 0.001 8.482", "Ga 0.012 4.337 8.482", "Ga 4.348 0.001 8.482", "Ga 4.348 4.337 8.482", "Sb 2.180 0.001 10.013", "Sb 2.180 4.337 10.013", "Sb 6.516 0.001 10.013", "Sb 6.516 4.337 10.013", "Ga 2.180 2.169 11.542", "Ga 2.180 6.505 11.544", "Ga 6.516 2.169 11.543", "Ga 6.516 6.505 11.544", "Sb 0.012 2.169 13.073", "Sb 0.012 6.505 13.075", "Sb 4.347 2.169 13.073", "Sb 4.347 6.505 13.075", "Ga 0.012 0.002 14.604", "Ga 0.012 4.336 14.604", "Ga 4.347 0.002 14.604", "Ga 4.347 4.336 14.604", "Sb 2.180 0.002 16.136", "Sb 2.180 4.336 16.136", "Sb 6.515 0.003 16.135", "Sb 6.515 4.336 16.135", "Ga 2.180 2.169 17.668", "Ga 2.180 6.505 17.664", "Ga 6.515 2.169 17.667", "Ga 6.515 6.505 17.661", "Sb 0.011 2.169 19.199", "Sb 0.010 6.505 19.193", "Sb 4.348 2.169 19.199", "Sb 4.349 6.505 19.193", "Ga 0.010 -0.002 20.726", "Ga 0.010 4.340 20.726", "Ga 4.349 -0.002 20.726", "Ga 4.349 4.340 20.726", "Sb 2.180 -0.003 22.255", "Sb 2.180 4.341 22.255", "Sb 6.516 -0.001 22.260", "Sb 6.516 4.339 22.260", "Ga 2.180 2.169 23.776", "Ga 2.179 6.505 23.792", "Ga 6.516 2.169 23.788", "Ga 6.516 6.505 23.795", "Sb 0.016 2.169 25.313", "Sb 0.012 6.505 25.328", "Sb 4.343 2.169 25.313", "Sb 4.347 6.505 25.328", "Ga 0.011 0.009 26.850", "Ga 0.010 4.329 26.850", "Ga 4.349 0.009 26.849", "Ga 4.348 4.329 26.849", "Sb 2.180 0.007 28.386", "Sb 2.180 4.331 28.386", "Sb 6.515 0.011 28.379", "Sb 6.515 4.327 28.379", "Ga 2.180 2.169 29.924", "Ga 2.180 6.505 29.916", "Ga 6.516 2.169 29.919", "Ga 6.516 6.505 29.914", "Sb 0.014 2.169 31.448", "Sb 0.029 6.505 31.477", "Sb 4.346 2.169 31.448", "Sb 4.331 6.505 31.477", "In -0.013 0.018 33.229", "In -0.012 4.320 33.229", "In 4.372 0.018 33.229", "In 4.373 4.320 33.229", "As 2.179 -0.004 34.749", "As 2.180 4.343 34.749", "As 6.516 0.005 34.783", "As 6.516 4.333 34.782", "In 2.180 2.169 36.359", "In 2.180 6.505 36.340", "In 6.516 2.169 36.328", "In 6.516 6.505 36.300", "As -0.007 2.169 37.861", "As 0.002 6.505 37.832", "As 4.367 2.169 37.861", "As 4.357 6.505 37.832", "In 0.005 -0.003 39.372", "In 0.005 4.341 39.372", "In 4.355 -0.003 39.372", "In 4.355 4.341 39.372", "As 2.180 -0.002 40.878", "As 2.180 4.340 40.878", "As 6.516 -0.009 40.894", "As 6.516 4.348 40.894", "In 2.180 2.169 42.398", "In 2.180 6.505 42.405", "In 6.516 2.169 42.401", "In 6.516 6.505 42.425", "As 0.013 2.169 43.917", "As 0.018 6.505 43.929", "As 4.347 2.169 43.917", "As 4.342 6.505 43.929", "In 0.015 0.004 45.442", "In 0.015 4.334 45.442", "In 4.345 0.004 45.442", "In 4.345 4.334 45.442", "As 2.180 0.004 46.961", "As 2.180 4.334 46.961", "As 6.516 0.002 46.956", "As 6.516 4.336 46.956", "In 2.180 2.169 48.482", "In 2.180 6.505 48.476", "In 6.516 2.169 48.476", "In 6.516 6.505 48.473", "As 0.011 2.169 49.995", "As 0.011 6.505 49.992", "As 4.350 2.169 49.995", "As 4.349 6.505 49.992", "In 0.011 0.000 51.511", "In 0.011 4.338 51.511", "In 4.349 0.000 51.511", "In 4.349 4.338 51.511", "As 2.180 0.001 53.027", "As 2.180 4.337 53.027", "As 6.516 0.000 53.029", "As 6.516 4.338 53.029", "In 2.180 2.169 54.544", "In 2.180 6.505 54.545", "In 6.516 2.169 54.545", "In 6.516 6.505 54.546", "As 0.012 2.169 56.063", "As 0.012 6.505 56.064", "As 4.348 2.169 56.063", "As 4.348 6.505 56.064", "In 0.012 0.001 57.579", "In 0.012 4.337 57.579", "In 4.348 0.001 57.579", "In 4.348 4.337 57.579", "As 2.180 0.001 59.102", "As 2.180 4.337 59.102", "As 6.516 0.001 59.101", "As 6.516 4.337 59.101", "In 2.180 2.169 60.621", "In 2.180 6.505 60.620", "In 6.516 2.169 60.620", "In 6.516 6.505 60.620", "Cu 2.180 6.505 33.391"]}, "run_times": ["r²SCAN relaxation in our DFT code, 29 runs (160 to 161 atoms): 542 to 1,272 s each on 16 vCPUs (AMD EPYC, Intel Xeon).", "search of the dopant's sites with the learned potential PET-MAD (160 atoms): 223 s on 16 vCPUs (Intel Xeon).", "run in our DFT code that needed a larger machine, 5 runs (161 atoms): 800 to 2,144 s each on 32 vCPUs (AMD EPYC).", "r²SCAN relaxation in our DFT code, 5 runs (161 atoms): 398 to 1,668 s each on 60 vCPUs (AMD EPYC, Intel Xeon).", "r²SCAN relaxation in our DFT code (161 atoms): 593 s on 32 vCPUs (AMD EPYC).", "r²SCAN single point in our DFT code, 5 runs (161 atoms): 366 to 455 s each on 32 vCPUs (AMD EPYC).", "r²SCAN single point in our DFT code, 9 runs (160 to 161 atoms): 443 to 955 s each on 60 vCPUs (Intel Xeon).", "HSE06 single point in our DFT code, 10 runs (160 to 161 atoms): 209 to 508 s each on 60 vCPUs (AMD EPYC, Intel Xeon).", "r²SCAN single point in our DFT code, 10 runs (160 to 161 atoms): 92 to 229 s each on 16 vCPUs (AMD EPYC).", "r²SCAN band edges of a bulk crystal in our DFT code, 4 runs (2 atoms): 5 to 9 s each on 16 vCPUs (AMD EPYC).", "HSE06 band edges of a bulk crystal in our DFT code, 2 runs (2 atoms): 11 to 12 s each on 16 vCPUs (AMD EPYC)."]}